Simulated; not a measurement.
{"formula": "Bi2O2(SeO3)", "space_group": "Aem2", "property": "refractive index and optical absorption", "method": {"name": "r²SCAN+rVV10 by independent particles, moved to HSE06's gap, without excitons, local fields, phonons or spin–orbit coupling", "program": "dft", "known_error": "In our tests on 54 crystals with direct gaps over 1.2 eV, it missed the refractive index measured below the gap by 3% on average, while Abbe numbers were about a quarter too high, and absorption near the edge was often only half the measured."}, "notes": ["Local fields would lower the index and the absorption most for light polarised perpendicular to its layers. In our tests on four layered semiconductors, that index less the one within the layers was 0.2 to 0.6 too high, so a large birefringence may be half the real one, and a small one many times too small or of the wrong sign. If p, d or f levels of Bi form a band edge, spin–orbit coupling mixes them, which can brighten a weak or forbidden transition, though not one that parity forbids, and can shrink the spread between polarisations.", "The onsets share the error of HSE06's gap. In our tests on 56 compounds of Tl, Pb or Bi, HSE06 without spin–orbit coupling missed the measured gap by 0.5 eV on average, and was usually too wide.", "Coordinates of k are in the reciprocal axes of the conventional cell.", "The remaining notes are on the crystal's structure and ground state.", "Without spin–orbit coupling, a wide gap in r²SCAN+rVV10 of an oxide of Bi is typically within about 10% of the measured edge of absorption.", "With spin–orbit coupling a gap in r²SCAN+rVV10 is usually too narrow, so it needn't be nearer the real one than the gap without."], "caution": "Some of these results are doubtful; see the notes after them.", "values": {"refractive_index_at_long_wavelengths": 2.18, "electronic_permittivity": 4.75, "refractive_index_at_589_nm": 2.25, "refractive_index_at_589_nm_by_polarisation": {"along a": 2.22, "along b": 2.23, "along c": 2.29}, "birefringence_at_long_wavelengths": 0.065, "birefringence_at_589_nm": 0.074, "abbe_number": 23, "onset_of_direct_absorption_at_1_per_μm_eV": 4.29, "onset_above_band_gap_eV": 0.23, "onset_of_direct_absorption_at_10_per_μm_eV": 4.78, "direct_absorption_at_589_nm_per_μm": 0, "efficiency_of_an_ideal_solar_cell_0.5_μm_thick_by_direct_absorption_percent": 0.0}, "structure": {"cell": {"a": 11.324, "b": 16.244, "c": 5.475}, "sites": [["Bi", "4c", 0.1193, 0.25, 0], ["Bi", "4c", 0.379, 0.25, 0.4682], ["Bi", "8d", 0.1113, 0.0851, 0.4653], ["Se", "8d", 0.3599, 0.0852, 0.9533], ["O", "4a", 0, 0, 0.2499], ["O", "4c", 0.2045, 0.25, 0.3635], ["O", "8d", 0.0109, 0.1625, 0.1958], ["O", "8d", 0.2301, 0.0548, 0.0796], ["O", "8d", 0.3029, 0.1565, 0.7525], ["O", "8d", 0.4221, 0.1452, 0.1732]], "relaxed_in": "r²SCAN+rVV10", "starting_structure": "a measured one from the Crystallography Open Database"}, "ground_state": {"method": "r²SCAN+rVV10", "program": "dft", "energy_above_hull_meV_per_atom": 0, "magnetic_order": "none"}, "notes_on_the_results": {"notes": ["Every transition is moved up by 0.74 eV, which makes the least direct gap 4.06 eV, as in HSE06. That is also its band gap.", "The transition across r²SCAN+rVV10's least direct gap, at the zone-boundary point k = (0.5, 1, 0), is weak: its Kane energy 2|p|²/m is 0.52 eV, as a mean over polarisations (1.6 along a, 0.00 along b and 0.00 along c). The first transition at that point whose mean Kane energy is 1 eV or more lies 0.39 eV higher.", "Some polarisation reaches 1 per μm at 4.09 eV, and at 4.60 eV all of them do, a spread of 0.52 eV. By axis, it is first reached at 4.09 eV along a, 4.60 eV along b and 4.33 eV along c.", "Up to 11 eV, the mean ε₂, smoothed, has a peak of 7.0 at 6.6 eV.", "Spin–orbit coupling, which is left out, narrows the least direct gap by 0.31 eV, and may move the onsets by as much.", "The remaining notes are on the crystal's structure and ground state.", "The ground state's band edges weren't searched for again with spin–orbit coupling, so its gap with that may be too wide."]}, "run_times": {"this_property": ["HSE06 single point with band energies (32 atoms, 12 k-points, bands at 3 k-points): 2.3 min on 16 vCPUs (Intel Xeon).", "r²SCAN+rVV10 single point with independent-particle optics, 2 runs (32 atoms, 45 k-points): 32 s (1 k-point for the optics, 53 empty bands) and 4.8 min (104 empty bands) on 16 vCPUs (AMD EPYC).", "Together these used 2.0 vCPU-hours."]}}